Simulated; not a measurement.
{"material": "amorphous Ti₅₅Zr₄₅ oxide", "family": "amorphous high-κ oxides", "design": {"base": "Zr", "second": "Ti", "second_percent": 55, "third": null, "third_percent": 0, "fourth": null, "fourth_percent": 0, "nitrogen": 0}, "nominal_atomic_percent": {"O": 66.67, "Ti": 18.33, "Zr": 15.0}, "method": "One cell of this glass, which learned potentials quenched from the melt and DFT then relaxed. One cell's values scatter about the glass's. Springs kept the hot anions from pairing. So fast a quench leaves more disorder than a real glass has, and the composition may really crystallise or unmix. VASP then calculated the cells in r²SCAN+rVV10 at one k-point, without spin. A cell counts as relaxed if no force is over 0.15 eV/Å. A learned potential proposes how the ions follow a strain or a field, and directions in which it slides are pinned. That can leave one cell's modulus a fifth too high. The moduli are Voigt's averages, an upper bound. Neighbours are counted within 1.32 times the cation's usual distance to its three nearest anions, and their means are over the cations. The mean bond length averages each kind of bond's median. The formation energy is from the elements' crystals and molecules, whose runs had their own cutoff and k-meshes, with no correction. The electrons' responses are plain r²SCAN's. The spectrum is of independent electrons on a finer mesh, with the empty bands raised by HSE06's shift. Tauc's line is fitted where α is 30,000 to 200,000 per cm, and no gap is given where it ends well below the cells' lowest transitions. The index is at 633 nm, from ε∞ in a finite field, with that spectrum's dispersion.", "check_against_measurements": {"summary": "Against measurements on dense films and bulk glasses of oxides and oxynitrides, this method's mean error, and its root-mean-square error in a change, were: density 1% low and 5% (45 cases); Young's modulus 18% low and 21% (29 cases); index 1% high and 3% (34 cases); dielectric constant κ 3% low and 37% (76 cases); Tauc gap 13% low and 23% (31 cases, and 1 with no value). Over amorphous materials of all sorts, they were 1% high and 2% for 50 bond lengths, and 1% high and 13% for 53 coordination numbers. No formation energy or thermal conductivity was compared.", "properties": {"density": {"bar": "met", "least_change_taken_as_resolved": "12%"}, "Young's modulus": {"bar": "missed, with an error in a change of 21% (23% among films), against a bar of 11% and 64% for predicting no change", "least_change_taken_as_resolved": "26%"}, "refractive index": {"bar": "missed, with an error in a change of 4.1% among films, against a bar of 3.5% and 19% for predicting no change", "least_change_taken_as_resolved": "7%"}, "dielectric constant κ": {"bar": "missed, with an error in a change of 37% (45% among films), against a bar of 15% and 90% for predicting no change", "least_change_taken_as_resolved": "57%"}, "Tauc gap": {"bar": "missed, with an error in a change of 23%, against a bar of 9% and 39% for predicting no change", "least_change_taken_as_resolved": "26%"}, "mean bond length": {"bar": "missed, with an error in a change of 2.7% among films, against a bar of 2% and 22% for predicting no change", "least_change_taken_as_resolved": "4%"}, "mean coordination number": {"bar": "missed, with an error in a change of 13% (15% among films), against a bar of 10% and 69% for predicting no change", "least_change_taken_as_resolved": "17%"}}}, "known_limit": "In the comparison with measurements, five of nine films with much La or Zr had a calculated κ of 1.6 to 1.8 times the measured one, though two of LaLuO₃ had a third too little. So a rise in κ that comes from adding either may not be real.", "atoms_in_the_cell": {"O": 66, "Ti": 18, "Zr": 15}, "density_g_per_cm3": 4.452, "youngs_modulus_gpa": 122.615, "mean_coordination": 5.758, "mean_bond_length_angstrom": 2.025, "formation_energy_ev_per_atom": -3.443, "static_dielectric_constant": 22.774, "refractive_index": 2.252, "tauc_gap_ev": 4.323, "bulk_modulus_gpa": 111.931, "shear_modulus_gpa": 46.536, "electronic_dielectric_constant": 4.831, "hse06_gap_between_levels_at_gamma_ev": 4.376, "failures": [], "structure_from_the_learned_potential": {"cubic_cell_side_angstrom": 10.674, "positions_angstrom": {"O": [[3.511, 3.179, 4.686], [4.56, 4.707, 6.381], [4.916, 10.59, 6.546], [2.357, 1.588, 6.219], [2.207, 4.258, 7.676], [0.078, 1.819, 1.148], [0.522, 6.536, 6.228], [10.643, 6.419, 3.152], [4.932, 6.917, 5.152], [0.33, 3.265, 5.498], [4.092, 8.343, 0.662], [2.697, 2.168, 2.142], [1.605, 1.672, 9.539], [3.367, 6.473, 9.527], [7.152, 10.121, 4.983], [9.324, 3.872, 8.225], [2.951, 3.709, 10.413], [2.083, 8.606, 5.188], [1.941, 5.843, 1.091], [5.432, 5.966, 0.417], [6.229, 6.187, 8.303], [6.686, 1.534, 8.289], [8.671, 2.231, 10.345], [1.351, 3.915, 3.277], [7.278, 4.41, 6.86], [4.167, 6.47, 2.742], [2.582, 5.838, 4.655], [7.903, 10.0, 7.623], [8.366, 3.105, 3.513], [8.271, 4.885, 10.478], [3.351, 10.627, 9.565], [7.01, 7.587, 6.396], [0.473, 4.136, 10.045], [4.199, 2.396, 7.997], [10.342, 0.078, 9.546], [9.193, 5.023, 5.154], [10.002, 4.099, 1.671], [6.964, 0.218, 0.07], [7.97, 7.105, 3.865], [4.456, 8.963, 3.787], [3.094, 8.525, 7.358], [2.238, 8.169, 2.624], [9.843, 1.525, 7.408], [6.275, 3.819, 9.697], [0.769, 6.313, 8.891], [7.681, 1.791, 5.834], [6.944, 2.76, 1.322], [5.749, 8.824, 9.149], [8.721, 6.331, 8.596], [7.655, 5.585, 1.997], [7.679, 8.074, 0.016], [8.742, 0.741, 2.275], [9.748, 8.475, 8.008], [4.637, 10.62, 1.697], [10.087, 6.866, 0.548], [2.884, 0.275, 4.03], [6.425, 4.947, 4.576], [1.618, 8.723, 9.587], [4.993, 4.107, 2.256], [0.288, 0.677, 3.769], [1.648, 10.339, 1.301], [5.7, 1.556, 3.641], [0.896, 10.026, 7.07], [10.123, 8.89, 2.109], [4.899, 1.872, 10.673], [6.892, 8.843, 2.394]], "Ti": [[2.149, 5.098, 9.29], [8.985, 2.674, 1.599], [3.826, 6.533, 0.962], [1.539, 10.432, 10.135], [10.522, 0.103, 2.182], [6.8, 1.865, 10.063], [3.27, 9.885, 2.56], [3.367, 3.277, 6.667], [6.656, 0.439, 6.823], [9.906, 5.664, 9.868], [9.905, 10.321, 7.82], [0.795, 7.24, 1.865], [6.051, 5.843, 6.485], [6.555, 4.593, 0.801], [7.483, 4.788, 8.684], [7.989, 5.078, 3.776], [3.194, 7.565, 4.274], [3.468, 2.002, 9.558]], "Zr": [[6.065, 9.274, 0.569], [7.582, 8.021, 8.36], [8.469, 7.605, 1.851], [9.074, 3.243, 6.32], [10.322, 2.298, 9.253], [4.411, 4.91, 4.091], [3.756, 8.517, 9.184], [0.562, 5.229, 4.77], [0.997, 7.91, 7.468], [2.942, 10.291, 6.076], [7.533, 1.168, 3.884], [6.436, 8.324, 4.448], [1.362, 3.584, 1.305], [1.744, 2.109, 4.251], [4.723, 2.121, 2.034]]}}, "structure_relaxed_by_dft": {"cubic_cell_side_angstrom": 10.701, "positions_angstrom": {"O": [[3.517, 3.208, 4.719], [4.597, 4.717, 6.403], [4.937, 10.592, 6.556], [2.362, 1.605, 6.235], [2.221, 4.302, 7.678], [0.068, 1.834, 1.077], [0.553, 6.615, 6.232], [10.68, 6.459, 3.171], [4.966, 6.927, 5.148], [0.338, 3.294, 5.54], [4.126, 8.346, 0.632], [2.703, 2.211, 2.151], [1.62, 1.657, 9.525], [3.348, 6.491, 9.543], [7.194, 10.148, 5.004], [9.354, 3.883, 8.286], [2.942, 3.715, 10.425], [2.197, 8.715, 5.094], [1.934, 5.839, 1.095], [5.398, 5.941, 0.417], [6.242, 6.199, 8.326], [6.703, 1.534, 8.297], [8.66, 2.244, 10.367], [1.344, 3.942, 3.308], [7.323, 4.426, 6.895], [4.183, 6.465, 2.739], [2.609, 5.859, 4.665], [7.913, 10.021, 7.644], [8.345, 3.112, 3.477], [8.272, 4.886, 10.528], [3.361, 10.637, 9.563], [7.03, 7.599, 6.414], [0.472, 4.129, 10.084], [4.199, 2.385, 8.003], [10.379, 0.073, 9.595], [9.22, 5.016, 5.151], [10.013, 4.098, 1.687], [6.958, 0.215, 0.059], [8.001, 7.123, 3.859], [4.519, 8.956, 3.72], [3.02, 8.545, 7.388], [2.265, 8.165, 2.574], [9.85, 1.528, 7.476], [6.296, 3.824, 9.723], [0.745, 6.302, 8.94], [7.724, 1.799, 5.841], [6.932, 2.756, 1.312], [5.755, 8.848, 9.166], [8.735, 6.342, 8.643], [7.638, 5.605, 2.005], [7.667, 8.061, 0.027], [8.784, 0.77, 2.266], [9.739, 8.505, 8.104], [4.614, 10.643, 1.682], [10.097, 6.847, 0.574], [2.947, 0.321, 4.049], [6.467, 4.956, 4.603], [1.623, 8.73, 9.664], [5.018, 4.094, 2.281], [0.318, 0.714, 3.721], [1.666, 10.405, 1.301], [5.726, 1.532, 3.639], [0.856, 10.029, 7.093], [10.162, 8.931, 2.073], [4.897, 1.879, 10.692], [6.951, 8.909, 2.406]], "Ti": [[2.153, 5.098, 9.313], [8.977, 2.677, 1.579], [3.81, 6.551, 0.962], [1.558, 10.46, 10.163], [10.566, 0.125, 2.142], [6.796, 1.864, 10.078], [3.285, 9.911, 2.609], [3.387, 3.307, 6.682], [6.679, 0.442, 6.837], [9.908, 5.644, 9.916], [9.917, 10.356, 7.866], [0.793, 7.272, 1.863], [6.088, 5.86, 6.497], [6.551, 4.596, 0.813], [7.498, 4.815, 8.715], [8.021, 5.058, 3.77], [3.243, 7.565, 4.259], [3.47, 2.02, 9.574]], "Zr": [[6.079, 9.287, 0.581], [7.587, 8.042, 8.396], [8.5, 7.621, 1.865], [9.11, 3.252, 6.382], [10.354, 2.29, 9.331], [4.455, 4.922, 4.101], [3.762, 8.541, 9.196], [0.573, 5.265, 4.8], [0.944, 7.912, 7.586], [2.946, 10.335, 6.119], [7.564, 1.16, 3.894], [6.477, 8.352, 4.453], [1.352, 3.612, 1.331], [1.759, 2.132, 4.27], [4.729, 2.101, 2.039]]}}, "run_times": ["melt and quench on the learned potential PET-MAD-S 1.6 (with VASP's single points, to correct its pressure), 6 runs (99 to 102 atoms): 6,409 to 12,103 s each on 4 vCPUs (AMD EPYC).", "r²SCAN+rVV10 relaxation in VASP, 6 runs (99 to 102 atoms): 828 to 2,862 s each on 16 vCPUs (AMD EPYC, Intel Xeon).", "r²SCAN response to a field in VASP, 4 runs (99 to 102 atoms): 1,087 to 2,341 s each on 16 vCPUs (AMD EPYC, Intel Xeon).", "r²SCAN+rVV10 force constants in VASP, 4 runs (99 to 102 atoms): 510 to 1,235 s each on 16 vCPUs (AMD EPYC, Intel Xeon).", "r²SCAN+rVV10 elastic constants in VASP, 6 runs (99 to 102 atoms): 1,391 to 4,184 s each on 16 vCPUs (AMD EPYC).", "HSE06 levels in VASP, 4 runs (99 to 102 atoms): 283 to 403 s each on 16 vCPUs (AMD EPYC, Intel Xeon).", "r²SCAN optical spectrum in VASP, 4 runs (99 to 102 atoms): 512 to 1,194 s each on 16 vCPUs (AMD EPYC, Intel Xeon)."]}